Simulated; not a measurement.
{"formula": "Hf3Cu", "space_group": "P4/mmm", "property": "relaxed structure and formation energy", "method": {"name": "r²SCAN", "program": "dft", "known_error": "On alloys and other crystals with few anions or none in our tests, it missed measured formation enthalpies by 0.05 eV per atom and volumes by 1.5% on average. Its competing phases and elements may have used any of our builds. Put on one zero, their energies agreed within 0.13 meV per atom in nine of ten, but about one magnetic run in fifty ended in another state."}, "notes": ["A learned potential took the relaxation's first steps, and DFT finished it. No distortion of lower symmetry was looked for, except any that an order of spins or orbitals brings, so the crystal may be unstable against one.", "The values with spin–orbit coupling rest on a further run, with no atom moved. All the others leave it out.", "The hull is built from a list of measured and predicted phases of these elements, in the same method. Most of those were relaxed by a learned potential and then loosely by DFT, which in a few left the potential's cell as it was.", "In our tests the cohesive energies of 22 transition metals missed by 0.4 eV per atom on average, and a compound carries its elements' errors in proportion.", "The states at the Fermi level are averaged over about 0.1 eV.", "A label such as Hf1 counts that element's sites, in the structure's order.", "The formation energy is relative to hcp Hf and fcc Cu.", "Our list of phases has no other structure of this formula, so none was compared."], "values": {"formation_energy_eV_per_atom": -0.074, "energy_above_hull_meV_per_atom": 41, "cohesive_energy_eV_per_atom": 5.82, "band_gap_eV": 0.0, "states_at_fermi_level_per_eV_per_atom": 0.69, "unenhanced_sommerfeld_coefficient_mJ_per_K2_per_mol_of_atoms": 1.62, "density_g_per_cm3": 12.79, "volume_Å3_per_atom": 19.44, "magnetic_order": "none", "formation_energy_with_spin_orbit_eV_per_atom": -0.077, "band_gap_with_spin_orbit_eV": 0.0, "states_at_fermi_level_with_spin_orbit_per_eV_per_atom": 0.68, "dimensions_of_bonding": 3, "is_polar": false, "nearest_neighbours_Å": {"Hf–Cu": 2.82, "Hf–Hf": 3.12}, "neighbours": {"Hf1": "12 Hf (8 at 3.12 and 4 at 3.15 Å) [cuboctahedron]", "Hf2": "4 Cu at 2.82 Å and 9 Hf (4 at 3.12, 4 at 3.15 and 1 at 3.47 Å)", "Cu": "8 Hf at 2.82 Å and 4 Cu at 3.15 Å [distorted cuboctahedron]"}, "lowest_mixture_of_other_formulas": [{"formula": "Hf2Cu", "space_group": "I4/mmm", "share_of_atoms": 0.75, "formation_energy_eV_per_atom": -0.153, "structure_is_from": "the Materials Project"}, {"formula": "Hf", "share_of_atoms": 0.25}], "energy_above_that_mixture_meV_per_atom": 41}, "structure": {"cell": {"a": 3.147, "c": 7.848}, "sites": [["Hf", "1a", 0, 0, 0], ["Hf", "2h", 0.5, 0.5, 0.2791], ["Cu", "1b", 0, 0, 0.5]], "relaxed_in": "r²SCAN", "before_relaxation": {"source": "a calculated one from the Alexandria database", "space_group": "P4/mmm", "cell": {"a": 3.169, "c": 7.828}, "sites": [["Hf", "1a", 0, 0, 0], ["Hf", "2h", 0.5, 0.5, 0.2773], ["Cu", "1b", 0, 0, 0.5]]}}, "notes_on_the_results": {"notes": ["The relaxed crystal is itself among the listed phases, one from Alexandria.", "No lower state came from starting with parallel or opposed spins. The first, coarse run had moments, which died in the relaxation."]}, "run_times": {"relaxation_and_ground_state": ["The learned potential PET-MAD, first guess at the structure, which DFT may not use (4 atoms): 10 s on 4 vCPUs (AMD EPYC).", "r²SCAN single point, 18 runs: from 7 s (4 atoms, 100 k-points, spin-polarised) to 46 s (8 atoms, 256 k-points, spin-polarised, light settings) on 4 vCPUs (Intel Xeon), summing to 6.5 min.", "r²SCAN relaxation, 2 runs (4 atoms, 486 k-points, spin-polarised, 6 steps): 21 to 28 s each on 4 vCPUs (Intel Xeon).", "r²SCAN relaxation (4 atoms, 2,700 k-points, 4 steps): 7 s on 16 vCPUs (AMD EPYC).", "r²SCAN single point with band energies (4 atoms, 588 k-points, bands at 270 k-points): 18 s on 4 vCPUs (Intel Xeon).", "r²SCAN single point with density of states (4 atoms, 2,000 k-points): 32 s on 4 vCPUs (Intel Xeon).", "r²SCAN+SOC single point with density of states (4 atoms, 2,000 k-points): 19 s on 16 vCPUs (AMD EPYC).", "Together these used 40 vCPU-minutes."]}}